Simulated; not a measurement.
{"material": "amorphous Hf₇₁Si₂₃La₆ oxide", "family": "amorphous high-κ oxides", "design": {"base": "Hf", "second": "Si", "second_percent": 23, "third": "La", "third_percent": 6, "fourth": null, "fourth_percent": 0, "nitrogen": 0}, "nominal_atomic_percent": {"Hf": 23.91, "La": 2.02, "O": 66.33, "Si": 7.74}, "method": "One cell of this glass, which learned potentials quenched from the melt and DFT then relaxed. One cell's values scatter about the glass's. Springs kept the hot anions from pairing. So fast a quench leaves more disorder than a real glass has, and the composition may really crystallise or unmix. VASP then calculated the cells in r²SCAN+rVV10 at one k-point, without spin. A cell counts as relaxed if no force is over 0.15 eV/Å. A learned potential proposes how the ions follow a strain or a field, and directions in which it slides are pinned. That can leave one cell's modulus a fifth too high. The moduli are Voigt's averages, an upper bound. Neighbours are counted within 1.32 times the cation's usual distance to its three nearest anions, and their means are over the cations. The mean bond length averages each kind of bond's median. The formation energy is from the elements' crystals and molecules, whose runs had their own cutoff and k-meshes, with no correction. The electrons' responses are plain r²SCAN's. The spectrum is of independent electrons on a finer mesh, with the empty bands raised by HSE06's shift. Tauc's line is fitted where α is 30,000 to 200,000 per cm, and no gap is given where it ends well below the cells' lowest transitions. The index is at 633 nm, from ε∞ in a finite field, with that spectrum's dispersion.", "check_against_measurements": {"summary": "Against measurements on dense films and bulk glasses of oxides and oxynitrides, this method's mean error, and its root-mean-square error in a change, were: density 1% low and 5% (45 cases); Young's modulus 18% low and 21% (29 cases); index 1% high and 3% (34 cases); dielectric constant κ 3% low and 37% (76 cases); Tauc gap 13% low and 23% (31 cases, and 1 with no value). Over amorphous materials of all sorts, they were 1% high and 2% for 50 bond lengths, and 1% high and 13% for 53 coordination numbers. No formation energy or thermal conductivity was compared.", "properties": {"density": {"bar": "met", "least_change_taken_as_resolved": "12%"}, "Young's modulus": {"bar": "missed, with an error in a change of 21% (23% among films), against a bar of 11% and 64% for predicting no change", "least_change_taken_as_resolved": "26%"}, "refractive index": {"bar": "missed, with an error in a change of 4.1% among films, against a bar of 3.5% and 19% for predicting no change", "least_change_taken_as_resolved": "7%"}, "dielectric constant κ": {"bar": "missed, with an error in a change of 37% (45% among films), against a bar of 15% and 90% for predicting no change", "least_change_taken_as_resolved": "57%"}, "Tauc gap": {"bar": "missed, with an error in a change of 23%, against a bar of 9% and 39% for predicting no change", "least_change_taken_as_resolved": "26%"}, "mean bond length": {"bar": "missed, with an error in a change of 2.7% among films, against a bar of 2% and 22% for predicting no change", "least_change_taken_as_resolved": "4%"}, "mean coordination number": {"bar": "missed, with an error in a change of 13% (15% among films), against a bar of 10% and 69% for predicting no change", "least_change_taken_as_resolved": "17%"}}}, "atoms_in_the_cell": {"Hf": 24, "La": 2, "O": 65, "Si": 7}, "density_g_per_cm3": 7.595, "youngs_modulus_gpa": 98.441, "mean_coordination": 5.848, "mean_bond_length_angstrom": 2.068, "formation_energy_ev_per_atom": -3.556, "static_dielectric_constant": 14.568, "refractive_index": 1.949, "tauc_gap_ev": 5.896, "bulk_modulus_gpa": 55.398, "shear_modulus_gpa": 40.887, "electronic_dielectric_constant": 3.705, "hse06_gap_between_levels_at_gamma_ev": 5.849, "failures": [], "structure_from_the_learned_potential": {"cubic_cell_side_angstrom": 10.826, "positions_angstrom": {"Hf": [[8.598, 5.212, 8.798], [8.638, 5.946, 5.279], [7.1, 9.374, 0.665], [10.72, 0.586, 5.263], [10.222, 7.952, 8.429], [0.872, 6.991, 4.444], [1.049, 1.987, 2.33], [3.317, 2.864, 10.289], [3.267, 4.727, 3.026], [9.228, 0.441, 8.221], [1.486, 0.057, 9.918], [8.401, 9.127, 5.14], [5.505, 6.809, 4.4], [1.653, 5.919, 9.443], [1.096, 3.85, 5.245], [1.546, 7.839, 0.98], [6.014, 0.713, 2.901], [10.326, 9.961, 2.184], [8.699, 6.69, 0.894], [2.844, 9.884, 4.124], [7.067, 8.06, 8.297], [0.52, 2.802, 8.569], [4.587, 10.087, 8.671], [4.614, 6.012, 7.911]], "La": [[5.491, 5.328, 0.396], [8.701, 2.485, 0.58]], "O": [[2.251, 1.645, 8.925], [1.456, 3.741, 7.113], [8.993, 8.794, 1.216], [6.284, 9.487, 9.706], [0.039, 6.194, 0.552], [4.225, 4.486, 9.349], [0.314, 9.985, 8.342], [1.216, 0.168, 3.437], [2.875, 6.632, 0.148], [6.386, 2.896, 5.665], [0.502, 8.216, 2.743], [7.39, 7.445, 4.409], [10.512, 5.243, 5.078], [8.287, 4.384, 6.779], [10.168, 1.083, 1.74], [0.777, 8.038, 6.84], [2.666, 9.686, 8.237], [8.677, 9.361, 8.739], [6.811, 2.532, 3.092], [7.108, 4.997, 4.198], [4.849, 8.636, 4.908], [9.469, 5.764, 2.584], [9.804, 7.654, 4.871], [1.388, 5.842, 2.588], [6.852, 10.424, 4.469], [4.98, 8.045, 8.168], [3.506, 10.095, 10.576], [6.829, 7.335, 0.991], [4.598, 6.251, 2.72], [2.711, 6.356, 7.92], [9.52, 10.155, 6.427], [6.85, 9.109, 6.522], [8.543, 6.995, 7.134], [2.177, 3.08, 3.601], [6.234, 2.96, 0.053], [0.886, 7.861, 9.801], [4.901, 1.329, 9.364], [8.098, 4.948, 0.078], [10.732, 2.358, 4.41], [0.013, 3.664, 1.665], [4.534, 0.145, 4.411], [2.972, 9.229, 2.145], [8.718, 7.154, 9.711], [1.603, 3.944, 9.953], [10.565, 5.859, 8.514], [4.267, 0.855, 1.84], [2.002, 1.545, 0.631], [10.515, 1.124, 9.753], [4.748, 3.865, 3.958], [5.213, 5.861, 6.077], [2.385, 8.139, 4.745], [8.151, 1.57, 6.932], [9.466, 10.38, 3.946], [0.843, 9.765, 0.656], [3.624, 3.924, 1.187], [2.305, 5.419, 4.82], [7.669, 1.158, 9.575], [4.996, 10.702, 6.865], [10.722, 1.519, 7.09], [7.447, 0.325, 1.544], [5.442, 9.534, 1.74], [9.5, 3.46, 9.195], [1.637, 10.429, 5.901], [6.543, 6.084, 8.83], [6.608, 3.203, 8.298]], "Si": [[6.288, 3.59, 4.217], [1.434, 9.465, 7.213], [4.001, 10.18, 1.291], [6.329, 2.109, 9.506], [5.588, 9.992, 5.521], [7.412, 2.968, 6.891], [0.029, 5.246, 1.894]]}}, "structure_relaxed_by_dft": {"cubic_cell_side_angstrom": 10.823, "positions_angstrom": {"Hf": [[8.584, 5.201, 8.801], [8.632, 5.951, 5.27], [7.113, 9.387, 0.643], [10.713, 0.583, 5.262], [10.206, 7.952, 8.42], [0.865, 6.988, 4.452], [1.064, 1.974, 2.336], [3.314, 2.854, 10.284], [3.257, 4.725, 3.009], [9.225, 0.441, 8.223], [1.482, 0.045, 9.913], [8.4, 9.127, 5.152], [5.493, 6.813, 4.393], [1.632, 5.915, 9.445], [1.101, 3.854, 5.24], [1.561, 7.846, 0.976], [6.014, 0.715, 2.898], [10.33, 9.955, 2.191], [8.707, 6.699, 0.885], [2.862, 9.87, 4.139], [7.059, 8.059, 8.292], [0.525, 2.792, 8.568], [4.573, 10.077, 8.673], [4.599, 6.013, 7.908]], "La": [[5.493, 5.33, 0.4], [8.718, 2.476, 0.579]], "O": [[2.247, 1.632, 8.923], [1.443, 3.752, 7.117], [9.001, 8.79, 1.205], [6.273, 9.483, 9.688], [0.045, 6.185, 0.535], [4.224, 4.48, 9.341], [0.307, 9.978, 8.336], [1.218, 0.159, 3.44], [2.882, 6.629, 0.135], [6.373, 2.904, 5.675], [0.511, 8.208, 2.742], [7.371, 7.452, 4.419], [10.503, 5.238, 5.086], [8.273, 4.398, 6.783], [10.177, 1.079, 1.748], [0.766, 8.024, 6.828], [2.655, 9.675, 8.242], [8.67, 9.359, 8.758], [6.811, 2.533, 3.102], [7.108, 4.998, 4.197], [4.834, 8.653, 4.894], [9.477, 5.774, 2.581], [9.791, 7.65, 4.854], [1.397, 5.842, 2.575], [6.857, 10.425, 4.465], [4.968, 8.04, 8.169], [3.499, 10.075, 10.577], [6.834, 7.347, 0.978], [4.599, 6.246, 2.702], [2.695, 6.36, 7.917], [9.52, 10.142, 6.441], [6.836, 9.119, 6.525], [8.536, 7.022, 7.118], [2.192, 3.072, 3.597], [6.24, 2.954, 0.068], [0.876, 7.873, 9.806], [4.892, 1.328, 9.379], [8.105, 4.946, 0.079], [10.742, 2.353, 4.405], [0.032, 3.659, 1.666], [4.537, 0.171, 4.414], [2.981, 9.22, 2.157], [8.703, 7.151, 9.699], [1.596, 3.938, 9.948], [10.548, 5.86, 8.517], [4.258, 0.861, 1.84], [2.001, 1.539, 0.623], [10.51, 1.119, 9.754], [4.743, 3.884, 3.958], [5.218, 5.878, 6.077], [2.386, 8.126, 4.747], [8.173, 1.58, 6.922], [9.47, 10.366, 3.954], [0.858, 9.776, 0.673], [3.622, 3.92, 1.178], [2.298, 5.417, 4.804], [7.662, 1.143, 9.576], [4.988, 10.708, 6.872], [10.73, 1.502, 7.093], [7.467, 0.324, 1.553], [5.454, 9.545, 1.731], [9.493, 3.445, 9.18], [1.636, 10.414, 5.897], [6.536, 6.078, 8.816], [6.615, 3.194, 8.307]], "Si": [[6.28, 3.594, 4.224], [1.431, 9.449, 7.208], [4.001, 10.177, 1.295], [6.325, 2.102, 9.516], [5.588, 10.007, 5.522], [7.412, 2.973, 6.89], [0.037, 5.244, 1.887]]}}, "run_times": ["melt and quench on the learned potential PET-MAD-S 1.6 (with VASP's single points, to correct its pressure), 6 runs (98 to 101 atoms): 6,379 to 7,712 s each on 4 vCPUs (AMD EPYC).", "r²SCAN+rVV10 relaxation in VASP, 6 runs (98 to 101 atoms): 505 to 2,772 s each on 16 vCPUs (AMD EPYC, Intel Xeon).", "r²SCAN response to a field in VASP, 4 runs (98 to 101 atoms): 1,038 to 2,305 s each on 16 vCPUs (AMD EPYC, Intel Xeon).", "r²SCAN+rVV10 force constants in VASP, 4 runs (98 to 101 atoms): 791 to 1,494 s each on 16 vCPUs (AMD EPYC).", "r²SCAN+rVV10 elastic constants in VASP, 6 runs (98 to 101 atoms): 761 to 1,760 s each on 16 vCPUs (AMD EPYC, Intel Xeon).", "HSE06 levels in VASP, 4 runs (98 to 101 atoms): 190 to 408 s each on 16 vCPUs (AMD EPYC, Intel Xeon).", "r²SCAN optical spectrum in VASP, 4 runs (98 to 101 atoms): 795 to 1,044 s each on 16 vCPUs (AMD EPYC, Intel Xeon)."]}